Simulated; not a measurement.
{"formula": "Ba2Mn(BO3)2", "space_group": "C2/m", "property": "magnetic ground state among collinear orders", "method": {"name": "r²SCAN+U (U = 1.7 eV on Mn)", "program": "dft", "known_error": "On oxides and halides with a U in our tests, it told rightly whether a magnet has a net moment or is an antiferromagnet in 158 of 184, missed measured ordered moments by 0.3 μB on average, and gave an order to 10 of 11 that really have none. Its competing phases and elements may have used one too. Put on one zero, their energies agreed within 0.13 meV per atom in nine of ten, but about one magnetic run in fifty ended in another state."}, "notes": ["The moments are spins alone, and a site's is that within a sphere whose radius is about 0.4 of its atom's shortest bond.", "In our tests on oxides of divalent Mn or Ni, the gap in r²SCAN with a U was mostly too narrow, by up to 1.8 eV."], "caution": "Some of these results are doubtful; see the notes after them.", "values": {"magnetic_order": "antiferromagnetic", "kind_of_order_is_decided_in_this_method": true, "net_moment_μB_per_formula_unit": 0.0, "site_moments_μB": {"Mn": [4.28, -4.28]}, "list_of_orders": [{"order": "the ground state's order (spins opposed in all of the Mn–Mn pairs at 5.35 Å, half at 5.46 Å and all at 6.39 Å)", "energy_meV_per_magnetic_atom": -5.2}, {"order": "spins opposed in all of the Mn–Mn pairs at 5.35 Å, half at 5.46 Å and none at 6.39 Å", "energy_meV_per_magnetic_atom": -4.8}, {"order": "spins opposed in none of the Mn–Mn pairs at 5.35 Å, all at 5.46 Å and all at 6.39 Å", "energy_meV_per_magnetic_atom": -3.0}, {"order": "spins opposed in none of the Mn–Mn pairs at 5.35 Å, all at 5.46 Å and none at 6.39 Å", "energy_meV_per_magnetic_atom": -2.8}, {"order": "parallel spins", "energy_meV_per_magnetic_atom": 0}]}, "structure": {"cell": {"a": 9.514, "b": 5.352, "c": 6.391, "beta": 118.4}, "sites": [["Ba", "4i", 0.215, 0, 0.6805], ["Mn", "2a", 0, 0, 0], ["B", "4i", 0.4284, 0, 0.2355], ["O", "4i", 0.271, 0, 0.1888], ["O", "8j", 0.0078, 0.2764, 0.2555]], "relaxed_in": "r²SCAN+U (U = 1.7 eV on Mn)", "starting_structure": "a calculated one from the Open Quantum Materials Database"}, "ground_state": {"method": "r²SCAN+U", "program": "dft", "energy_above_hull_meV_per_atom": 0}, "notes_on_the_results": {"notes": ["By their coarse meshes of k-points, the list's energies can be several meV off.", "Spins are opposed in all of the Mn–Mn pairs at 5.35 Å and in half at 5.46 Å. The spins form alternating (1 1 −1) layers, 4.1 Å apart.", "This is the lowest state found from six collinear starts. The list's distances and energies, per Mn, are from rougher runs with fewer k-points, on the structure relaxed from parallel spins. With the full k-points, and relaxed only where that promised a gain, this state lies 5.2 meV per Mn below parallel spins. Relaxing this order promised next to no gain, so its structure is the one to which the parallel start relaxed. The list leaves out further states, from −0.6 up."]}}